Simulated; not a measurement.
{"material": "amorphous Si₇₈Zn₂₂ oxide", "family": "silicate glasses and oxynitrides", "design": {"base": "Si", "second": "Zn", "second_percent": 22, "third": null, "third_percent": 0, "fourth": null, "fourth_percent": 0, "nitrogen": 0}, "nominal_atomic_percent": {"O": 64.03, "Si": 28.06, "Zn": 7.91}, "method": "One cell of this glass, which learned potentials quenched from the melt and DFT then relaxed. One cell's values scatter about the glass's. Springs kept the hot anions from pairing. So fast a quench leaves more disorder than a real glass has, and the composition may really crystallise or unmix. VASP then calculated the cells in r²SCAN+rVV10 at one k-point, without spin. A cell counts as relaxed if no force is over 0.15 eV/Å. A learned potential proposes how the ions follow a strain or a field, and directions in which it slides are pinned. That can leave one cell's modulus a fifth too high. The moduli are Voigt's averages, an upper bound. Neighbours are counted within 1.32 times the cation's usual distance to its three nearest anions, and their means are over the cations. The mean bond length averages each kind of bond's median. The formation energy is from the elements' crystals and molecules, whose runs had their own cutoff and k-meshes, with no correction. The electrons' responses are plain r²SCAN's. The spectrum is of independent electrons on a finer mesh, with the empty bands raised by HSE06's shift. Tauc's line is fitted where α is 30,000 to 200,000 per cm, and no gap is given where it ends well below the cells' lowest transitions. The index is at 633 nm, from ε∞ in a finite field, with that spectrum's dispersion.", "check_against_measurements": {"summary": "Against measurements on dense films and bulk glasses of oxides and oxynitrides, this method's mean error, and its root-mean-square error in a change, were: density 1% low and 5% (45 cases); Young's modulus 18% low and 21% (29 cases); index 1% high and 3% (34 cases); dielectric constant κ 3% low and 37% (76 cases); Tauc gap 13% low and 23% (31 cases, and 1 with no value). Over amorphous materials of all sorts, they were 1% high and 2% for 50 bond lengths, and 1% high and 13% for 53 coordination numbers. No formation energy or thermal conductivity was compared.", "properties": {"density": {"bar": "met", "least_change_taken_as_resolved": "12%"}, "Young's modulus": {"bar": "missed, with an error in a change of 21% (23% among films), against a bar of 11% and 64% for predicting no change", "least_change_taken_as_resolved": "26%"}, "refractive index": {"bar": "missed, with an error in a change of 4.1% among films, against a bar of 3.5% and 19% for predicting no change", "least_change_taken_as_resolved": "7%"}, "dielectric constant κ": {"bar": "missed, with an error in a change of 37% (45% among films), against a bar of 15% and 90% for predicting no change", "least_change_taken_as_resolved": "45%"}, "Tauc gap": {"bar": "missed, with an error in a change of 23%, against a bar of 9% and 39% for predicting no change", "least_change_taken_as_resolved": "26%"}, "mean bond length": {"bar": "missed, with an error in a change of 2.7% among films, against a bar of 2% and 22% for predicting no change", "least_change_taken_as_resolved": "4%"}, "mean coordination number": {"bar": "missed, with an error in a change of 13% (15% among films), against a bar of 10% and 69% for predicting no change", "least_change_taken_as_resolved": "17%"}}}, "atoms_in_the_cell": {"O": 64, "Si": 28, "Zn": 8}, "density_g_per_cm3": 2.732, "youngs_modulus_gpa": 51.711, "mean_coordination": 3.917, "mean_bond_length_angstrom": 1.696, "formation_energy_ev_per_atom": -2.701, "static_dielectric_constant": 5.335, "refractive_index": 1.541, "tauc_gap_ev": 5.3, "bulk_modulus_gpa": 30.943, "shear_modulus_gpa": 21.168, "electronic_dielectric_constant": 2.341, "hse06_gap_between_levels_at_gamma_ev": 4.662, "failures": [], "structure_from_the_learned_potential": {"cubic_cell_side_angstrom": 11.465, "positions_angstrom": {"O": [[6.539, 3.428, 8.756], [1.858, 1.987, 9.628], [2.074, 11.229, 2.542], [6.275, 2.909, 5.033], [7.855, 4.518, 6.296], [0.936, 11.131, 10.696], [9.04, 3.202, 9.091], [4.9, 8.803, 0.357], [0.182, 6.18, 4.647], [8.958, 11.275, 0.97], [4.615, 10.698, 2.28], [0.872, 1.893, 0.688], [10.653, 10.285, 5.933], [6.705, 0.817, 0.2], [11.081, 4.331, 2.859], [9.81, 6.358, 11.402], [0.914, 5.696, 0.493], [1.326, 1.29, 7.097], [2.255, 2.998, 3.893], [2.262, 6.685, 2.66], [4.531, 10.399, 7.057], [5.066, 8.091, 2.822], [4.627, 3.962, 3.188], [8.817, 0.077, 4.457], [2.641, 3.485, 7.541], [3.397, 8.947, 5.135], [10.379, 6.879, 2.404], [9.127, 5.602, 4.269], [6.464, 5.43, 4.263], [2.377, 8.909, 11.18], [4.807, 7.785, 7.057], [7.719, 0.925, 9.307], [7.555, 10.036, 10.627], [6.968, 9.615, 1.739], [9.073, 6.291, 8.442], [7.57, 7.076, 5.965], [8.668, 9.002, 4.75], [2.61, 4.233, 1.562], [7.901, 1.965, 7.0], [3.831, 1.235, 8.068], [2.956, 10.474, 9.164], [6.09, 9.19, 5.317], [11.068, 4.942, 7.023], [4.128, 7.762, 9.574], [8.852, 2.403, 0.166], [3.431, 6.516, 0.299], [10.784, 1.532, 10.028], [10.786, 3.998, 10.967], [6.415, 6.661, 8.857], [9.207, 8.659, 0.775], [3.331, 11.4, 0.163], [2.127, 5.774, 6.351], [4.374, 4.593, 5.763], [0.058, 6.038, 9.447], [4.082, 5.551, 8.167], [5.442, 11.133, 9.472], [8.039, 1.691, 2.491], [3.753, 1.792, 1.999], [8.901, 2.701, 4.701], [10.599, 9.949, 3.25], [7.833, 6.504, 1.663], [11.405, 7.274, 7.137], [10.699, 1.461, 3.259], [7.838, 9.278, 7.352]], "Si": [[7.841, 5.725, 5.189], [9.773, 10.191, 4.587], [3.279, 3.176, 2.682], [2.382, 1.979, 8.076], [4.651, 9.096, 6.096], [2.408, 10.463, 10.686], [7.694, 2.356, 8.566], [8.105, 1.209, 0.959], [7.548, 8.746, 5.873], [10.637, 6.152, 8.085], [3.298, 4.818, 6.964], [5.367, 9.355, 1.819], [9.24, 7.115, 1.267], [3.384, 0.211, 1.779], [6.799, 11.444, 10.235], [0.55, 6.048, 6.197], [10.578, 5.737, 3.519], [4.87, 6.939, 8.413], [4.214, 11.174, 8.416], [8.178, 9.87, 0.685], [9.122, 1.442, 3.689], [2.356, 5.865, 1.321], [11.126, 5.608, 10.927], [3.712, 7.973, 11.1], [0.804, 1.298, 10.664], [5.367, 4.175, 4.589], [9.844, 2.76, 10.416], [7.725, 2.946, 5.764]], "Zn": [[0.27, 11.229, 2.627], [7.897, 7.862, 8.489], [3.166, 7.917, 3.668], [6.404, 6.816, 2.717], [7.439, 5.055, 8.507], [0.301, 11.426, 6.616], [0.465, 2.754, 3.787], [0.493, 3.615, 1.257]]}}, "structure_relaxed_by_dft": {"cubic_cell_side_angstrom": 11.235, "positions_angstrom": {"O": [[6.315, 3.425, 8.531], [1.347, 1.845, 9.206], [2.018, 10.761, 2.625], [6.271, 2.772, 4.966], [7.747, 4.508, 6.217], [0.752, 10.692, 10.389], [8.773, 3.282, 9.182], [4.799, 8.543, 0.442], [0.124, 6.668, 4.52], [8.681, 11.032, 0.755], [4.584, 10.416, 2.325], [0.757, 1.517, 0.722], [11.169, 9.711, 5.276], [6.348, 0.845, 0.432], [11.075, 4.391, 3.189], [9.654, 6.097, 10.936], [0.964, 5.699, 0.415], [0.836, 1.726, 6.473], [2.191, 2.786, 3.933], [2.261, 6.471, 2.673], [4.601, 10.306, 6.973], [5.013, 7.791, 2.893], [4.566, 3.768, 3.1], [9.278, 0.166, 4.734], [2.353, 3.607, 7.412], [3.395, 8.952, 5.011], [10.139, 6.76, 2.159], [8.952, 5.654, 4.148], [6.342, 5.284, 4.181], [2.261, 8.536, 10.977], [4.828, 7.719, 6.849], [7.47, 1.008, 9.333], [7.016, 9.869, 10.398], [6.907, 9.306, 1.777], [8.979, 6.142, 8.179], [7.413, 7.07, 5.817], [8.697, 8.869, 4.533], [2.433, 4.003, 1.592], [7.918, 1.973, 6.992], [3.232, 1.148, 7.573], [2.813, 10.172, 8.943], [6.121, 9.25, 5.165], [10.922, 4.914, 6.515], [4.068, 7.638, 9.386], [8.467, 2.45, 0.487], [3.499, 6.21, 0.35], [10.212, 1.335, 10.044], [10.614, 3.715, 11.136], [6.385, 6.654, 8.705], [8.904, 8.381, 0.367], [3.144, 11.007, 0.203], [2.197, 5.832, 6.008], [4.292, 4.341, 5.665], [0.094, 5.259, 9.141], [4.054, 5.501, 7.955], [5.036, 0.187, 9.336], [7.93, 1.336, 2.725], [3.614, 1.628, 1.982], [8.914, 2.733, 4.702], [10.255, 9.992, 2.71], [7.628, 6.207, 1.373], [0.123, 7.137, 7.234], [10.688, 1.726, 3.153], [7.973, 9.236, 7.143]], "Si": [[7.69, 5.695, 5.094], [9.914, 9.915, 4.257], [3.166, 2.994, 2.7], [1.917, 2.08, 7.688], [4.682, 9.065, 5.933], [2.253, 10.077, 10.462], [7.507, 2.382, 8.513], [7.806, 1.117, 1.133], [7.57, 8.725, 5.68], [10.521, 5.847, 7.864], [3.221, 4.804, 6.775], [5.307, 9.054, 1.902], [9.017, 6.874, 0.98], [3.283, 0.042, 1.825], [6.395, 0.136, 10.164], [0.627, 6.212, 5.97], [10.42, 5.851, 3.458], [4.85, 6.887, 8.214], [3.937, 11.066, 8.201], [7.91, 9.616, 0.537], [9.195, 1.437, 3.749], [2.315, 5.639, 1.33], [10.995, 5.266, 10.713], [3.66, 7.686, 10.927], [0.532, 1.071, 10.409], [5.31, 3.99, 4.496], [9.488, 2.685, 10.505], [7.694, 2.925, 5.734]], "Zn": [[0.287, 0.009, 2.122], [7.893, 7.794, 8.263], [3.039, 7.791, 3.664], [6.243, 6.46, 2.496], [7.333, 5.015, 8.423], [0.461, 0.035, 5.918], [0.447, 2.952, 4.6], [0.301, 3.106, 1.762]]}}, "run_times": ["melt and quench on the learned potential PET-MAD-S 1.6 (with VASP's single points, to correct its pressure), 6 runs (100 atoms): 5,535 to 5,880 s each on 4 vCPUs (AMD EPYC).", "r²SCAN+rVV10 relaxation in VASP, 6 runs (100 atoms): 511 to 3,012 s each on 16 vCPUs (AMD EPYC).", "r²SCAN response to a field in VASP, 4 runs (100 atoms): 1,295 to 1,739 s each on 16 vCPUs (AMD EPYC).", "r²SCAN response to a field in VASP (again, by damped steps, as the Born charges had missed their sum rule), 3 runs (100 atoms): 1,058 to 1,647 s each on 16 vCPUs (AMD EPYC, Intel Xeon).", "r²SCAN+rVV10 force constants in VASP, 4 runs (100 atoms): 1,351 to 2,055 s each on 16 vCPUs (AMD EPYC, Intel Xeon).", "r²SCAN+rVV10 elastic constants in VASP, 6 runs (100 atoms): 1,616 to 2,989 s each on 16 vCPUs (AMD EPYC).", "HSE06 levels in VASP, 4 runs (100 atoms): 176 to 262 s each on 16 vCPUs (AMD EPYC, Intel Xeon).", "r²SCAN optical spectrum in VASP, 4 runs (100 atoms): 420 to 949 s each on 16 vCPUs (AMD EPYC, Intel Xeon)."]}